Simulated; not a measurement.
{"formula": "Hf4C2O", "space_group": "C2/m", "property": "orbital make-up of the electronic states", "method": {"name": "r²SCAN, with Löwdin's projections of the states", "program": "our DFT code", "known_error": "In our tests on 61 crystals, our DFT code and VASP agreed within 0.05 eV on a centre and 1 point on a share nine times in ten, but another choice of orbitals often changes a share by 10 to 60% of itself, and typically moves a centre by 0.1 eV, or by 0.3 for an early metal's d and 0.7 for a metal's p."}, "notes": ["Our DFT code projects the states on free atoms' orbitals, made orthogonal by Löwdin's method, and our own script averages over energy, so counts and shares are approximate.", "A shell's centre is the mean energy of the middle 80% of its filled states, over all its element's atoms, and its marks are the means around their 10% and 90% points. Its count includes its share of the bonds, so a formally empty shell has one too.", "What a shell has below the lowest energy that is counted, as in the 2s bands of N, O and F, is left out, so its count can be short.", "Energies are from the Fermi level, and states are counted down to −12 eV. A shell may have gaps between its marks, so its centre is a mean and needn't be a level. Weight in a distant band can pull a mark far out, and the centre too.", "Densities of states are of both spins, and are converged to about 5%, except beside narrow peaks and in dips. Those at the Fermi level are averaged over about 0.1 eV, so beside a steep edge they take in its tail.", "The rest of the states lies in shells that aren't named, such as most elements' outer s, or in no orbital, as between the atoms. Most metals' empty p shells aren't projected on, so their neighbours' counts and shares take in part of that weight.", "These states are calculated without spin–orbit coupling, which would split Hf 5d."], "values": {"filled_shells": {"Hf 5d": {"electrons_per_atom": 2.8, "centre_eV": -3.16, "lower_mark_eV": -8.5, "upper_mark_eV": -0.7}, "C 2p": {"electrons_per_atom": 3.3, "centre_eV": -3.75, "lower_mark_eV": -5.4, "upper_mark_eV": -2.5}, "O 2p": {"electrons_per_atom": 4.8, "centre_eV": -6.98, "lower_mark_eV": -7.7, "upper_mark_eV": -4.5}}, "states_at_the_fermi_level_per_eV_per_atom": 0.34, "mean_states_per_eV_per_atom_in_ranges_from_the_fermi_level": {"−1.5 to 0 eV": 0.4, "−0.3 to 0 eV": 0.23, "0 to 0.3 eV": 0.38, "0 to 1.5 eV": 0.37}, "shares_at_the_fermi_level_percent": {"Hf 5d": 80, "C 2p": 7, "O 2p": 3, "the rest": 10}, "states_at_the_fermi_level_per_eV_per_atom_of_its_element": {"Hf 5d": 0.47, "C 2p": 0.083, "O 2p": 0.065}}, "structure": {"cell": {"a": 12.072, "b": 3.23, "c": 5.612, "beta": 117.38}, "sites": [["Hf", "4i", 0.1303, 0, 0.8033], ["Hf", "4i", 0.3681, 0, 0.7047], ["C", "4i", 0.2568, 0, 0.2577], ["O", "2a", 0, 0, 0]], "relaxed_in": "r²SCAN", "starting_structure": "a calculated one from the Alexandria database"}, "ground_state": {"method": "r²SCAN", "program": "our DFT code", "energy_above_hull_meV_per_atom": 77, "magnetic_order": "none"}, "notes_on_the_results": {"notes": ["Within 1.5 eV of the Fermi level the density of states, per eV and atom and averaged over about 0.1 eV, is highest (0.74) at −1.40 eV. It stays above half of that from −1.88 to −0.78 eV, which reaches beyond those 1.5 eV. Within 1.5 eV of the Fermi level it is lowest (0.18) at −0.25 eV."]}, "run_times": {"this_property": ["Our DFT code, r²SCAN single point with density of states (7 atoms, 847 k-points, 5,733-point k-mesh for the density of states): 54 s on 16 vCPUs (AMD EPYC)."]}}